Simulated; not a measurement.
{"formula": "FePd5Se", "space_group": "P4/mmm", "property": "magnetic moments under pressure", "method": {"name": "r²SCAN, from cells of slightly less and more volume with the shape and atoms relaxed, at 0 K", "program": "dft", "known_error": "In our tests of r²SCAN on three strongly magnetic metals, the net moment's fall with pressure was within 12% of the measured one in two of them, but three times too small in YFe₂, and in 29 crystals whose d ln m/d ln V was 1 or more, another meta-GGA found no magnetic order in half, and typically differed by a factor of two in the rest."}, "notes": ["The remaining notes are on the crystal's structure and ground state.", "r²SCAN can give a metal moments that are too large, or that the real one lacks, and can choose the wrong order."], "values": {"log_moment_slope_with_log_volume": 0.42, "hydrostatic_bulk_modulus_GPa": 150}, "structure": {"cell": {"a": 3.95, "c": 7.051}, "sites": [["Fe", "1a", 0, 0, 0], ["Pd", "1c", 0.5, 0.5, 0], ["Pd", "4i", 0, 0.5, 0.2669], ["Se", "1d", 0.5, 0.5, 0.5]], "relaxed_in": "r²SCAN", "starting_structure": "a calculated one from the Alexandria database"}, "ground_state": {"method": "r²SCAN", "program": "dft", "energy_above_hull_meV_per_atom": 29, "magnetic_order": "antiferromagnetic"}, "notes_on_the_results": {"notes": ["With 2% less and more volume (steps of 0.02 in ln V), and the shape and atoms relaxed, in the same magnetic order, the pressure changes by +3.17 and −2.83 GPa, which is a bulk modulus of 150 GPa. Each 1% of volume changes a by 0.31% and c by 0.39%.", "The integral of the spin density's size, which is 0.69 μB per atom, changes by −0.80% when squeezed and by +0.89% when stretched, so d ln m/d ln V is 0.42."]}, "run_times": {"this_property": ["r²SCAN relaxation in a fixed cell, 7 runs (14 atoms, 392 k-points, spin-polarised): from 18 s (1 step) to 33 s (3 steps) on 16 vCPUs (AMD EPYC), summing to 2.9 min."]}}